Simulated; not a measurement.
{"formula": "YN", "space_group": "Fm-3m", "property": "point defect", "of": {"defect": "interstitial Li"}, "method": {"name": "r²SCAN supercell at one k-point, searched from several starting structures in PBEsol, corrected for its size, and set against HSE06's band edges", "program": "VASP 6.6.1, with our DFT code for the band edges and the permittivity, and pydefect 0.10.1 for the correction", "known_error": "This sort of defect wasn't checked systematically, but donors' levels deeper than 0.1 eV were 0.4 eV from measured ones on average, and anion vacancies' 0.6 eV; formation energies were 0.5 eV off for Schottky and Frenkel pairs, nearly all in halides, and a like calculation of neutral oxygen vacancies was 0.8 eV off."}, "notes": ["Charges from +1 to −1 were calculated, in a supercell of 54 atoms whose images lie 10.4 Å apart. There, at one mean-value k-point, away from Γ, VASP relaxed four defect structures with PBEsol, and then, with r²SCAN, the best at each charge that the defect held. A relaxation stops, often at its first step in the second functional, once it is predicted to gain under 4 meV more in the first or 8 meV in the second, and that gain is counted. One that runs out of steps may have up to 50 meV left. The size correction (after Kumagai and Oba) uses a static permittivity of 79.", "Only the nearest neighbours are listed, so longer bonds may be left out."], "structure": {"cell": {"a": 4.896}, "sites": [["Y", "4a", 0, 0, 0], ["N", "4b", 0.5, 0.5, 0.5]], "relaxed_in": "r²SCAN", "starting_structure": "a measured one from the Crystallography Open Database"}, "values": {"host_band_gap_eV": 1.1, "stable_charges": [1, 0], "transition_levels": [{"charges": "+1/0", "above_valence_band_eV": 1.1, "below_conduction_band_eV": 0.0, "kind": "shallow donor"}], "formation_energy_with_fermi_level_at_valence_band_top_eV": {"+1": 0.87, "0": 1.97}, "formation_energy_with_fermi_level_in_mid_gap_eV": 1.42, "growth_for_these_energies": {"favours_the_defect": "most", "chemical_potentials_from_elements_at_0_K_eV": {"Li": 0.0}, "in_equilibrium_with": ["elemental Li"]}}, "ground_state": {"method": "r²SCAN", "program": "our DFT code", "energy_above_hull_meV_per_atom": 0, "magnetic_order": "none"}, "notes_on_the_results": {"notes": ["Aligned by the mean electrostatic potential, HSE06's valence-band top lies 0.49 eV below r²SCAN's, and its conduction-band bottom 0.02 eV above r²SCAN's, whose gap is 0.59 eV with the supercell's settings. Unless it is said below, a deep level stays put while those edges move, so its depth changes by that edge's shift.", "The level (+1/0) is shallow: no deeper state of its electron was found by a search that began in PBEsol, and a hydrogen-like model with a calculated band mass of 0.23 free-electron masses binds it by under 0.01 eV.", "At a charge of +1, it has 4 N at 2.06 Å and 4 Y at 2.30 Å.", "The remaining notes are on the crystal's structure and ground state.", "At its size, the gap in r²SCAN is typically 20 to 40% too narrow, by our tests, and can be under half the real one."]}, "run_times": {"this_property": ["Our DFT code, r²SCAN single point (2 atoms, 7×7×7 k-mesh): 4 s on 4 vCPUs (AMD EPYC).", "Our DFT code, HSE06 single point (2 atoms, 8×8×8 k-mesh): 4 s on 16 vCPUs (AMD EPYC).", "Our DFT code, r²SCAN single point with band energies (2 atoms, 9×9×9 k-mesh, bands at 4 k-points): 7 s on 4 vCPUs (Intel Xeon).", "Our DFT code, r²SCAN DFPT Γ-point phonons, permittivity and Born charges with their ground state (2 atoms, 9×9×9 k-mesh, 15×15×15 k-mesh for the density and further k-points of its own for the field's response): 22 s on 4 vCPUs (Intel Xeon).", "pydefect, finite-size charge corrections, 4 runs: 2 to 3 s each on 4 vCPUs, summing to 10 s.", "Its runs, timed or not, include those on the perfect crystal, and any on an element, but not those behind its hull of competing phases."]}}